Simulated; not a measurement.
{"formula": "Be2PtBr8", "space_group": "C2/m", "property": "effective masses", "method": {"name": "r²SCAN+rVV10 without spin–orbit coupling or phonons, as the bare bands' conductivity masses, averaged over each edge's carriers at 300 K", "program": "The DFT code and BoltzTraP2 26.3.1"}, "notes": ["A carrier's mass is the harmonic mean over directions.", "The distance to the next band is the least at one k-point, among the states within 0.1 eV of the edge.", "A density-of-states mass gives the effective density of states at 300 K, and can lie under the conductivity mass where a band isn't parabolic.", "Spin–orbit coupling on its heavy atoms can change the masses markedly.", "Coordinates of k are in the reciprocal axes of the conventional cell.", "The remaining notes are on the crystal's structure and ground state.", "In our tests on compounds of Rh, Ir, Pd, Pt or Au with oxygen or a halogen, the gap in r²SCAN+rVV10 was typically 30 to 50% narrower than HSE06's, which may itself be too wide."], "caution": "Some of these results are doubtful; see the notes after them.", "structure": {"cell": {"a": 12.859, "b": 7.597, "c": 6.003, "beta": 89.34}, "sites": [["Be", "4i", 0.1678, 0, 0.4056], ["Pt", "2a", 0, 0, 0], ["Br", "4i", 0.1654, 0, 0.7748], ["Br", "4i", 0.328, 0, 0.3462], ["Br", "8j", 0.0815, 0.222, 0.2481]], "relaxed_in": "r²SCAN+rVV10", "starting_structure": "a calculated one from the Alexandria database"}, "values": {"electron_mass_mₑ": 16, "electron_masses_by_direction_mₑ": {"along a": 10, "along b": 18, "along c": 32}, "electron_density_of_states_mass_mₑ": 13, "effective_density_of_conduction_states_at_300_K_per_cm3": 1.2e+21, "conduction_bottom_at": "near k = (0.61, 0, 0.39)", "distance_to_the_next_conduction_band_eV": 0.07, "hole_mass_mₑ": 1.7, "hole_masses_by_direction_mₑ": {"along b": 0.95, "along c": 2.5, "along a": 3.7}, "hole_density_of_states_mass_mₑ": 2.9, "effective_density_of_valence_states_at_300_K_per_cm3": 1.2e+20, "valence_top_at": "near k = (0.33, 0, 0.13)", "distance_to_the_next_valence_band_eV": 0.05}, "ground_state": {"method": "r²SCAN+rVV10", "program": "dft", "energy_above_hull_meV_per_atom": 24, "magnetic_order": "none"}, "notes_on_the_results": {"notes": ["HSE06 puts the conduction bottom at zone-boundary point k = (1, 0, 0.5), so the electrons' masses may differ from these."], "on_the_method": {"known_error": "We have no test on bands as narrow as its electrons', whose masses depend strongly on the functional, and whose real carriers often hop as small polarons, while in our tests the holes' masses of nine semiconductors were 13% off HSE06's."}}, "run_times": {"this_property": ["r²SCAN+rVV10 single point with band energies, 5 runs (11 atoms, 30 k-points): from 7 s (bands at 57 k-points) to 13 s (bands at 320 k-points) on 16 vCPUs (Intel Xeon), summing to 54 s.", "r²SCAN+rVV10 single point with band energies (11 atoms, 30 k-points, bands at 2 k-points): 10 s on 4 vCPUs (Intel Xeon).", "BoltzTraP2, band interpolation and Boltzmann transport (11 atoms, 6 bands, 563 irreducible k-points): 4 s on 4 vCPUs (AMD EPYC).", "Together these used 15 vCPU-minutes."]}}